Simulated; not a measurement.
{"formula": "CdRh2O4", "space_group": "Fd-3m", "property": "band gap under pressure", "method": {"name": "r²SCAN, from cells of slightly less and more volume with the shape and atoms relaxed, at 0 K", "program": "dft", "known_error": "In our tests of r²SCAN on nine mostly stiff crystals without moments, the gap's dE/d ln V was on average 1.0 eV from the measured one and its dE/dP 7 meV per GPa, though a soft crystal's error per GPa can be many times that."}, "notes": ["The remaining notes are on the crystal's structure and ground state.", "The gap of an oxide of Zn, Cd, In or tetravalent Sn in r²SCAN is often half the real one."], "values": {"gap_slope_with_pressure_meV_per_GPa": 9.5, "gap_slope_with_log_volume_eV": -1.79, "least_direct_gap_slope_with_log_volume_eV": -1.81, "hydrostatic_bulk_modulus_GPa": 189}, "structure": {"origin_choice": 2, "cell": {"a": 8.795}, "sites": [["Cd", "8a", 0.125, 0.125, 0.125], ["Rh", "16d", 0.5, 0.5, 0.5], ["O", "32e", 0.2679, 0.2679, 0.2679]], "relaxed_in": "r²SCAN", "starting_structure": "a measured one from the Crystallography Open Database"}, "ground_state": {"method": "r²SCAN", "program": "dft", "energy_above_hull_meV_per_atom": 0, "band_gap_eV": 1.26, "magnetic_order": "none"}, "notes_on_the_results": {"notes": ["With 2% less and more volume (steps of 0.02 in ln V), and the shape and atoms relaxed, the pressure changes by +3.96 and −3.60 GPa, which is a bulk modulus of 189 GPa.", "The r²SCAN gap changes by +36 meV when squeezed and by −35 meV when stretched, so dE/d ln V is −1.79 eV and dE/dP is 9.5 meV per GPa.", "The least direct gap changes by +37 meV when squeezed and by −36 meV when stretched, so its dE/d ln V is −1.81 eV and its dE/dP is 9.6 meV per GPa."]}, "run_times": {"this_property": ["r²SCAN relaxation in a fixed cell, 3 runs (14 atoms, 6×6×6 k-mesh): from 12 s (1 step) to 19 s (3 steps) on 4 vCPUs (AMD EPYC), summing to 50 s.", "r²SCAN single point with band energies, 3 runs (14 atoms, 4×4×4 k-mesh, bands at 23 k-points): 9 to 10 s each on 4 vCPUs (AMD EPYC), summing to 29 s.", "Together these used 5.3 vCPU-minutes."]}}